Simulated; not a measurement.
{"formula": "NaLiTlF5", "space_group": "C2/c", "property": "effective masses", "method": {"name": "r²SCAN without spin–orbit coupling or phonons, as the bare bands' conductivity masses, averaged over each edge's carriers at 300 K", "program": "The DFT code and BoltzTraP2 26.3.1", "known_error": "We have no test on bands as narrow as its holes', whose masses depend strongly on the functional, and whose real carriers often hop as small polarons, while in our tests the electrons' masses of 12 semiconductors were 8% off HSE06's."}, "notes": ["A carrier's mass is the harmonic mean over directions.", "The distance to the next band is the least at one k-point, among the states within 0.1 eV of the edge.", "Spin–orbit coupling on its heavy atoms can change the masses markedly.", "Coordinates of k are in the reciprocal axes of the conventional cell.", "The remaining notes are on the crystal's structure and ground state.", "The gap of a halide in r²SCAN is typically 25 to 35% too narrow, by our tests."], "structure": {"cell": {"a": 6.752, "b": 9.407, "c": 7.82, "beta": 112.34}, "sites": [["Na", "4e", 0, 0.3573, 0.25], ["Li", "4e", 0, 0.687, 0.25], ["Tl", "4a", 0, 0, 0], ["F", "4e", 0, 0.1119, 0.25], ["F", "8f", 0.1394, 0.1899, 0.6495], ["F", "8f", 0.1709, 0.4401, 0.926]], "relaxed_in": "r²SCAN", "starting_structure": "a calculated one from the Alexandria database"}, "values": {"electron_mass_mₑ": 0.86, "electron_masses_by_direction_mₑ": {"at 4° from c": 0.78, "at 4° from the normal to the bc plane": 0.86, "along b": 0.94}, "electron_density_of_states_mass_mₑ": 0.84, "effective_density_of_conduction_states_at_300_K_per_cm3": 1.9e+19, "conduction_bottom_at": "Γ", "distance_to_the_next_conduction_band_eV": 1.5, "hole_mass_mₑ": 8.6, "hole_masses_by_direction_mₑ": {"at 3° from a": 3.7, "along b": 18, "at 3° from the normal to the ab plane": 46}, "hole_density_of_states_mass_mₑ": 16, "effective_density_of_valence_states_at_300_K_per_cm3": 1.6e+21, "valence_top_at": "zone-boundary point k = (0.5, 0.5, 0)", "distance_to_the_next_valence_band_eV": 0.0}, "ground_state": {"method": "r²SCAN", "program": "dft", "energy_above_hull_meV_per_atom": 44, "magnetic_order": "none"}, "run_times": {"this_property": ["r²SCAN single point with band energies, 5 runs (16 atoms, 45 k-points): from 4 s (bands at 72 k-points) to 30 s (bands at 308 k-points) on 16 vCPUs, summing to 72 s.", "BoltzTraP2, band interpolation and Boltzmann transport (16 atoms, 5 bands, 477 irreducible k-points): 6 s on 4 vCPUs (AMD EPYC).", "Together these used 20 vCPU-minutes."]}}